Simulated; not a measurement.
{"formula": "LiAgCl2", "space_group": "P-4m2", "property": "relaxed structure and formation energy", "method": {"name": "r²SCAN", "program": "dft", "known_error": "On oxides and halides in our tests, it missed measured formation enthalpies by 0.07 eV per atom and volumes by 1% on average. Its competing phases and elements may have used any of our builds. Put on one zero, their energies agreed within 0.13 meV per atom in nine of ten, but about one magnetic run in fifty ended in another state."}, "notes": ["A learned potential took the relaxation's first steps, and DFT finished it. No distortion of lower symmetry was looked for, except any that an order of spins or orbitals brings, so the crystal may be unstable against one.", "The hull is built from a list of measured and predicted phases of these elements, in the same method. Most of those were relaxed by a learned potential and then loosely by DFT, which in a few left the potential's cell as it was.", "In our tests the cohesive energies of 22 transition metals missed by 0.4 eV per atom on average, and a compound carries its elements' errors in proportion.", "The formation energy is relative to bcc Li, fcc Ag and Cl₂ molecules.", "r²SCAN puts Cu's and Ag's filled d levels too high, so such a compound's gap is typically 1 to 2 eV too narrow, and can close."], "values": {"formation_energy_eV_per_atom": -1.327, "energy_above_hull_meV_per_atom": 29, "cohesive_energy_eV_per_atom": 3.09, "band_gap_eV": 3.04, "gap_is_direct": true, "least_direct_gap_eV": 3.04, "density_g_per_cm3": 3.3, "volume_Å3_per_atom": 23.39, "magnetic_order": "none", "dimensions_of_bonding": 3, "is_polar": false, "nearest_neighbours_Å": {"Li–Cl": 2.37, "Ag–Cl": 2.59}, "neighbours": {"Li": "4 Cl at 2.37 Å [LiCl₄ tetrahedron, angles 107 to 114°]", "Ag": "4 Cl at 2.59 Å [AgCl₄ tetrahedron, angles 101 to 114°]", "Cl": "2 Li at 2.37 Å and 2 Ag at 2.59 Å"}, "shortest_distances_of_other_pairs_Å": {"Li–Li": 3.99, "Ag–Ag": 3.99}, "lowest_mixture_of_other_formulas": [{"formula": "AgCl", "space_group": "Fm-3m", "share_of_atoms": 0.5, "formation_energy_eV_per_atom": -0.642, "structure_is_from": "the Materials Project"}, {"formula": "LiCl", "space_group": "Fm-3m", "share_of_atoms": 0.5, "formation_energy_eV_per_atom": -2.071, "structure_is_from": "the Materials Project"}], "energy_above_that_mixture_meV_per_atom": 29}, "structure": {"cell": {"a": 3.989, "c": 5.882}, "sites": [["Li", "1a", 0, 0, 0], ["Ag", "1c", 0.5, 0.5, 0.5], ["Cl", "2g", 0, 0.5, 0.2192]], "relaxed_in": "r²SCAN", "before_relaxation": {"source": "a calculated one from the Alexandria database", "space_group": "P-4m2", "cell": {"a": 4.116, "c": 5.717}, "sites": [["Li", "1a", 0, 0, 0], ["Ag", "1c", 0.5, 0.5, 0.5], ["Cl", "2g", 0, 0.5, 0.2191]]}}, "notes_on_the_results": {"notes": ["Through its 4 Cl, Li shares corners with 4 Li (Li–Cl–Li 114°) and 8 Ag. Through its 4 Cl, Ag shares corners with 8 Li and 4 Ag (Ag–Cl–Ag 101°).", "Another structure of this formula, one from OQMD in space group I-42d, lies 5 meV per atom below the crystal, which counts as a tie, and has nearly the same volume.", "No moments survive from a start with parallel spins.", "The band gap is direct, at Γ."]}, "run_times": {"relaxation_and_ground_state": ["The learned potential PET-MAD, first guess at the structure, which DFT may not use (4 atoms): 11 s on 4 vCPUs (AMD EPYC).", "r²SCAN single point, 2 runs (4 atoms): 7 s (392 k-points) and 19 s (96 k-points, spin-polarised) on 4 vCPUs (Intel Xeon).", "r²SCAN relaxation (4 atoms, 96 k-points, 6 steps): 7 s on 4 vCPUs (Intel Xeon).", "r²SCAN single point with band energies, 2 runs (4 atoms, 96 k-points): 5 s (bands at 3 k-points) and 8 s (bands at 72 k-points) on 4 vCPUs (Intel Xeon).", "Together these used 3.8 vCPU-minutes."]}}